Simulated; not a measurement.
{"reaction": "BH3(CO) → BH3 + CO", "what": "Loss of CO from carbonyltrihydridoboron as a neutral molecule, in the gas", "ligands": {"CO": "carbonyl"}, "about": "Each species is calculated as one uncharged molecule in vacuum, in its lowest form found, whatever its form in a real solid, liquid or vapour. Molecules are chosen to fill series, and some have never been made.", "series": ["Loss of CO from MH3(CO) as a neutral molecule, in the gas", "Loss of L from BH3L as a neutral molecule, in the gas", "Loss of CO from B(CO)Z3 as a neutral molecule, in the gas"], "method": {"program": "The DFT code, in Gaussian basis sets, with all electrons and scalar relativity (X2C).", "structures": "Shapes, conformers and spins were searched with the learned potential OrbMol-v2. The lowest few of each spin were then relaxed in PBE0-D3(BJ), which also gave the harmonic vibrations. That used x2c-TZVPPall on C and H, and the energies' basis on other atoms.", "energies": "Single points on those structures, each with a search for lower electronic states, in x2c-TZVPPall (quadruple zeta from K on) with added diffuse functions, and with no counterpoise correction. Open shells are unrestricted, and so is a singlet where that lowers it. Each species has the spin that is lowest in ωB97M-V, which is the main method. ωB97M(2) is a double hybrid.", "CCSD(T)": "On restricted Hartree–Fock orbitals, in x2c-TZVPPall, plus MP2's change on going to x2c-QZVPPall with added diffuse functions. Hf to Hg instead have cc-pwCVTZ-PP and cc-pwCVQZ-PP, with core potentials. The valence is correlated, with any shells just under it, and the rest is frozen. It isn't extrapolated to a complete basis.", "thermal_terms": "An ideal gas at 1 bar, of rigid rotors with PBE0-D3(BJ)'s unscaled harmonic vibrations. The entropy of modes under about 100 cm⁻¹ is damped by Grimme's formula. Only one conformer counts, so entropies and free energies of floppy molecules are rough. All the methods share these terms, and the spin–orbit shift.", "charges_and_bond_orders": "Intrinsic charges and spin populations come from the DFT code's own form of intrinsic atomic orbitals, and bond orders are Wiberg–Mayer indices in similar orbitals.", "spin_orbit_coupling": "Only degenerate radicals' first-order lowering is counted, from their PBE0 orbitals, or for a free atom from the DFT code's built-in PBE atom."}, "check_against_measurements": "On 25 measured binding enthalpies of neutral ligands (mostly CO on transition metals, and amines and ethers on group 13), ωB97M-V is off by a mean of 13 kJ/mol (12%), and misses the marks that were set beforehand. Its changes between like molecules are 52% off, and 23 of the 27 clear ones have the right sign. The other methods' mean errors are PBE0-D3(BJ) 14% (a miss), r²SCAN-D4 17% (a miss), ωB97M(2) 27% (a miss), CCSD(T) 9.9% on 18. CCSD(T)'s leaves out 2 cases with a free Cu atom or opposed spins, withheld by a rule made after this check showed that such values can be far off.", "check_of_the_search": "Of 139 random reactions that were searched again, with 2.5 times the effort and other random starts, 0 of 263 species and 2 of 32 saddles came out over 4 kJ/mol lower. The largest fall in a barrier was 41 kJ/mol (13%). The reaction enthalpies moved by a mean of 0.1 kJ/mol (0.04%). That leaves out 1 whose repeat hadn't ended.", "products_less_reactants": {"enthalpy_at_298_K_kJ_per_mol": {"ωB97M-V": 108.2, "PBE0-D3(BJ)": 145.2, "r²SCAN-D4": 151.8, "ωB97M(2)": 104.4, "CCSD(T)": 94.1}, "agreement": "The 5 values agree on its sign. They span 58 kJ/mol, or 53% of ωB97M-V's.", "its_parts_kJ_per_mol": {"ωB97M-V electronic energy": 116.7, "spin–orbit shift": 0.0, "PBE0-D3(BJ) zero-point energy": -14.3, "heating to 298 K": 5.8}, "PBE0-D3(BJ)_entropy_at_298_K_J_per_mol_K": 136, "ωB97M-V_Gibbs_energy_at_1_bar_kJ_per_mol": {"298 K": 68, "500 K": 40, "700 K": 13}, "D3(BJ)_dispersion's_part_of_PBE0's_value_kJ_per_mol": 3.2}, "the_broken_bond_in_PBE0-D3(BJ)": {"ligand": "CO", "distances_Å": {"B–C": 1.511}, "bond_order": 1.13, "relaxed_force_constant_N_per_m": 338, "ligand's_intrinsic_charge_e": 0.37, "ligand's_Bader_charge_e": -0.24, "electronic_energy_to_part_the_unrelaxed_fragments_kJ_per_mol": 204, "their_relaxation_afterwards_kJ_per_mol": {"the rest": -51, "the ligand": 0}}, "ceilings_on_the_rate": {"method": "A rough ceiling, as no path was searched: the equilibrium constant, times the rate at which the two products would rejoin if every collision of hard spheres 5 Å across did so, and at most kT/h. A barrier to rejoining, a change of spin or the need to line up makes the real rate lower, perhaps by powers of ten. It's the forward rate alone, in the high-pressure limit, so a small molecule at a reactor's pressure can be far slower, and a surface far faster. The rates aren't checked against measurements, and an error of 10 kJ/mol changes one 8-fold at 300 °C. The methods share their entropies, whose error can be tenfold too, and isn't in the spread.", "200 °C": {"log10_of_the_rate_per_s": {"ωB97M-V": 5.3, "PBE0-D3(BJ)": 1.2, "r²SCAN-D4": 0.5, "ωB97M(2)": 5.7, "CCSD(T)": 6.8}, "spread_across_methods_in_powers_of_ten": 6.4, "in_ωB97M-V": {"set_by": "the products' parting", "ΔH_kJ_per_mol": 108, "log10_of_the_prefactor_of_exp(−ΔH/RT)_per_s": 17.2}}, "300 °C": {"log10_of_the_rate_per_s": {"ωB97M-V": 7.3, "PBE0-D3(BJ)": 4.0, "r²SCAN-D4": 3.4, "ωB97M(2)": 7.7, "CCSD(T)": 8.6}, "spread_across_methods_in_powers_of_ten": 5.3, "in_ωB97M-V": {"set_by": "the products' parting", "ΔH_kJ_per_mol": 108, "log10_of_the_prefactor_of_exp(−ΔH/RT)_per_s": 17.2}}, "400 °C": {"log10_of_the_rate_per_s": {"ωB97M-V": 8.8, "PBE0-D3(BJ)": 5.9, "r²SCAN-D4": 5.4, "ωB97M(2)": 9.0, "CCSD(T)": 9.8}, "spread_across_methods_in_powers_of_ten": 4.5, "in_ωB97M-V": {"set_by": "the products' parting", "ΔH_kJ_per_mol": 107, "log10_of_the_prefactor_of_exp(−ΔH/RT)_per_s": 17.1}}}, "species": [{"species": "BH3(CO)", "name": "carbonyltrihydridoboron", "formula": "CH3BO", "spin": "singlet", "starts_relaxed": {"by the learned potential": 32, "by DFT, until clearly higher": 3}, "in_PBE0-D3(BJ)": {"bonds_to_the_centre": [{"ligand": "H", "count": 3, "distances_Å": {"B–H": 1.208}, "bond_order": 0.89, "relaxed_force_constant_N_per_m": 332, "ligand's_intrinsic_charge_e": 0.08}, {"ligand": "CO", "count": 1, "distances_Å": {"B–C": 1.511}, "bond_order": 1.13, "relaxed_force_constant_N_per_m": 338, "ligand's_intrinsic_charge_e": 0.37}], "angles_degrees": {"C–B–H": [105], "H–B–H": [114]}, "centre's_charge_e": {"intrinsic": -0.6, "Bader": 1.75}, "dipole_moment_D": 1.33, "highest_filled_level_eV": -9.59, "orbital_gap_eV": 8.22, "zero_point_energy_kJ_per_mol": 96.3, "entropy_at_298_K_J_per_mol_K": 250, "strongest_harmonic_infrared_bands_[cm⁻¹,km/mol]": [[301, 9], [783, 32], [812, 11], [2243, 505], [2549, 70]], "atoms_Å": "B 0.000 0.000 0.000; H 0.181 -1.192 0.069; H -0.080 0.419 -1.130; H 0.730 0.648 0.712; C -1.380 0.208 0.581; O -2.409 0.364 1.013"}}, {"species": "BH3", "name": "borane", "formula": "H3B", "spin": "singlet", "starts_relaxed": {"by the learned potential": 16, "by DFT, until clearly higher": 3}, "in_PBE0-D3(BJ)": {"bonds_to_the_centre": [{"ligand": "H", "count": 3, "distances_Å": {"B–H": 1.193}, "bond_order": 1.0, "relaxed_force_constant_N_per_m": 381, "ligand's_intrinsic_charge_e": 0.03}], "angles_degrees": {"H–B–H": [120]}, "centre's_charge_e": {"intrinsic": -0.08, "Bader": 1.89}, "dipole_moment_D": 0.0, "highest_filled_level_eV": -9.92, "orbital_gap_eV": 7.94, "zero_point_energy_kJ_per_mol": 68.6, "entropy_at_298_K_J_per_mol_K": 188, "strongest_harmonic_infrared_bands_[cm⁻¹,km/mol]": [[1148, 78], [1192, 23], [2695, 246]], "atoms_Å": "B 0.000 0.000 0.000; H 0.316 -0.720 -0.897; H -0.012 1.182 -0.160; H -0.305 -0.462 1.056"}}, {"species": "CO", "name": "carbon monoxide", "formula": "CO", "smiles": "[C-]#[O+]", "spin": "singlet"}], "run_times": ["search over shapes, conformers and spins, with the learned potential OrbMol-v2, 3 runs (2 to 6 atoms): 11 to 18 s each on 4 vCPUs (Intel Xeon).", "PBE0-D3(BJ) relaxations and vibrations, in the DFT code, 3 runs (2 to 6 atoms): 6 to 18 s each on 4 vCPUs (AMD EPYC).", "single points in four functionals, with PBE0's charges and bond orders, in the DFT code, 3 runs (2 to 6 atoms): 9 to 18 s each on 4 vCPUs (AMD EPYC).", "CCSD(T) in a triple-zeta basis, and MP2 in a quadruple-zeta one, in the DFT code, 3 runs (2 to 6 atoms): 3 to 15 s each on 4 vCPUs (AMD EPYC).", "PBE0-D3(BJ) single points of the two unrelaxed fragments, in the DFT code (4 atoms): 3 s on 4 vCPUs (AMD EPYC)."]}